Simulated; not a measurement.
{"formula": "AgTaWO6", "space_group": "P-31c", "property": "band gap under pressure", "method": {"name": "r²SCAN, from cells of slightly less and more volume with the shape and atoms relaxed, at 0 K", "program": "dft", "known_error": "In our tests of r²SCAN on nine mostly stiff crystals without moments, the gap's dE/d ln V was on average 1.0 eV from the measured one and its dE/dP 7 meV per GPa, though a soft crystal's error per GPa can be many times that."}, "notes": ["The slopes leave out spin–orbit coupling, which can change them.", "The remaining notes are on the crystal's structure and ground state.", "r²SCAN puts Cu's and Ag's filled d levels too high, so such a compound's gap is typically 0.8 to 1.5 eV too narrow, and can close."], "structure": {"cell": {"a": 5.239, "c": 10.028}, "sites": [["Ag", "2b", 0, 0, 0], ["Ta", "2c", "1/3", "2/3", 0.25], ["W", "2d", "2/3", "1/3", 0.25], ["O", "12i", 0.0089, 0.3867, 0.6428]], "relaxed_in": "r²SCAN", "starting_structure": "a calculated one from the Alexandria database"}, "values": {"gap_slope_with_pressure_meV_per_GPa": -61.8, "gap_slope_with_log_volume_eV": 3.71, "least_direct_gap_slope_with_log_volume_eV": 3.59, "hydrostatic_bulk_modulus_GPa": 60.0}, "ground_state": {"method": "r²SCAN", "program": "dft", "energy_above_hull_meV_per_atom": 73, "band_gap_eV": 1.95, "band_gap_with_spin_orbit_eV": 1.86, "magnetic_order": "none"}, "notes_on_the_results": {"notes": ["With 2% less and more volume (steps of 0.02 in ln V), and the shape and atoms relaxed, the pressure changes by +1.28 and −1.12 GPa, which is a bulk modulus of 60.0 GPa. Each 1% of volume changes a by 0.08% and c by 0.84%.", "The r²SCAN gap changes by −72 meV when squeezed and by +76 meV when stretched, so dE/d ln V is 3.71 eV and dE/dP is −61.8 meV per GPa.", "The least direct gap changes by −75 meV when squeezed and by +69 meV when stretched, so its dE/d ln V is 3.59 eV and its dE/dP is −59.8 meV per GPa."]}, "run_times": {"this_property": ["r²SCAN relaxation in a fixed cell, 5 runs (18 atoms, 196 k-points): from 6 s to 14 s (both of those: 1 step) on 16 vCPUs, summing to 41 s.", "r²SCAN single point with band energies, 3 runs (18 atoms, 48 k-points): from 21 s (bands at 31 k-points) to 22 s (bands at 33 k-points) on 4 vCPUs (Intel Xeon), summing to 65 s.", "Together these used 15 vCPU-minutes."]}}